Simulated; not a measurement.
{"material": "amorphous SiO₂/largely crystalline HfO₂ with an oxide layer of 75% Rb and 25% Y", "family": "dipole layers between amorphous silica and largely crystalline hafnia", "design": {"dopant": "Rb", "codopant": "Y", "share": 25}, "added_cations_1e14_per_cm2": {"Rb": 5.44, "Y": 1.81}, "method": "Learned potentials made this structure. NEP89 quenched the two films, and PET-MAD relaxed them, and then, with every mass set to 25 u, melted the middle of the stack at 5000 K, held it at 3200 K for 4.5 ps, cooled it to 1400 K in 9 ps and then to 100 K, and relaxed it. r²SCAN at 500 eV (PAW, Γ point, dipole correction) then relaxed it for up to 12 steps, towards 0.12 eV/Å. Atoms tagged 0 stayed where the potentials put them, and those tagged 2 moved as one body. The undoped stacks' and crystalline oxides' values were calculated beforehand in the DFT code, with the same PAW files. A threshold shift is the vacuum step of a blank, which is the same stack with a layer of HfO₂, less this stack's.", "check_against_measurements": "This method missed its check: for six elements, differences between mean shifts were 0.32 V off, where 0.25 was allowed and predicting no change gives 0.44. That supports a large change's direction, and not its size. The other quantities are unchecked. No measured shift was compared for Rb. Measured with Y alone, in other stacks: −0.14 V for 0.1 nm of its oxide, and −0.22 V for 0.7 nm (Zheng et al., IEEE Transactions on Electron Devices, 2022).", "limits": "There is no silicon channel, gate metal or fixed charge, and the layer was put at the interface by hand. The potentials have no explicit long-range electrostatics. PET-MAD's energies favour large dipoles more than r²SCAN's do, so it probably exaggerates differences between layers. The slab's free faces can set its gap. The melt's height is fixed by an assumed volume for each oxide, which the added thickness mostly repeats.", "note": "This is one small glass. Its step scatters from glass to glass by 0.6 to 1.2 V, depending on the layer, so only the mean of many is a prediction. A state's shares are as the DFT code divides it among the atoms, and another division would give other shares.", "zero_of_the_shifts": "The blank only adds HfO₂ to HfO₂, which should shift nothing, yet its vacuum step lies 0.26 ± 0.05 V from that of the stack with no layer, for an unknown cause. So the zero of these shifts is unsure by about that much, and those from the blank were mostly more negative than the measured ones.", "threshold_shift_of_all_cells_V": {"mean": -1.668, "standard_error": 0.107, "cells": 122, "mean_from_the_stack_with_no_layer": -1.406}, "r2SCAN": {"vacuum_step_hafnia_less_silica_eV": -0.424, "slab_gap_eV": 3.799, "highest_filled_state_shares": {"O": 0.94, "Si": 0.0, "Hf": 0.04, "Y": 0.01, "Rb": 0.01}, "lowest_empty_state_shares": {"O": 0.54, "Si": 0.08, "Hf": 0.02, "Y": 0.01, "Rb": 0.34}, "threshold_shift_V": -1.271, "largest_force_left_eV_per_angstrom": 0.082, "dopants": {"Rb": {"effective_coordination_number": 4.81, "oxygen_bond_angstrom": 2.909, "share_of_its_oxygens_on_Si": 0.69, "share_of_its_oxygens_on_Hf": 0.31}, "Y": {"effective_coordination_number": 5.31, "oxygen_bond_angstrom": 2.248, "share_of_its_oxygens_on_Si": 0.18, "share_of_its_oxygens_on_Hf": 0.82}}, "Si_O_Si_bridges": 46, "oxygens_on_one_Si": 4, "O_O_bonds": 0}, "structure_from_the_learned_potentials": {"cell_angstrom": [10.5, 10.5, 30.0], "elements": "O O O O O Si Si O O O O O O O Si O O Si O O O Si Si Si Si O O Si O O O Si O Si O O O O O O O Si O O O Si O Si O O Si Si O O Si O Si O O Si Si O O O Si O Si O O Si O Si O O O O Hf Hf O Hf Hf O O O O O O O O Hf O O Hf Hf O Hf O Hf Hf O O O Hf O Hf Hf O Hf O Hf O O O O Hf O Hf Hf O Hf O Hf O Hf O O O O O O O O O O O O O O O Hf Hf Hf O O O O Y O Rb Rb Rb O Rb Y Rb O O Rb", "tags": "00010000110000011110000101110100111110010010011010111110110100111001111021121221221111122221212221111121122211212212122211121112221211222121211211111111111111", "positions_angstrom": [[8.595, 2.858, 5.497], [7.49, 2.323, 7.808], [4.572, 2.184, 8.092], [4.054, 6.284, 12.386], [8.938, 7.068, 8.749], [7.246, 3.088, 6.398], [4.482, 1.883, 6.503], [7.182, 4.684, 6.681], [7.793, 3.012, 12.0], [4.896, 0.016, 9.616], [0.291, 10.341, 8.162], [3.583, 8.041, 6.046], [9.866, 8.601, 6.456], [5.073, 6.066, 6.61], [10.054, 2.414, 6.1], [9.905, 4.584, 11.884], [4.014, 2.095, 14.56], [4.847, 1.652, 9.63], [3.848, 2.146, 10.743], [5.875, 2.416, 5.819], [7.478, 7.368, 6.647], [3.532, 6.531, 6.65], [8.811, 2.454, 8.73], [4.561, 7.838, 12.158], [6.568, 6.095, 7.184], [8.846, 3.746, 9.66], [2.437, 9.907, 10.658], [4.074, 2.062, 12.933], [2.935, 6.519, 8.17], [3.413, 4.873, 10.217], [10.207, 0.818, 5.762], [3.209, 9.513, 6.633], [4.045, 3.72, 12.681], [10.442, 8.294, 13.14], [0.915, 9.598, 12.857], [3.409, 8.826, 12.879], [9.1, 1.184, 9.651], [2.65, 5.409, 5.836], [6.499, 6.269, 8.805], [6.38, 2.028, 10.116], [4.184, 0.282, 6.258], [2.167, 3.931, 6.377], [0.976, 5.64, 9.932], [8.343, 9.506, 8.274], [10.048, 2.59, 7.71], [7.67, 6.8, 9.804], [5.639, 1.546, 12.663], [9.527, 10.202, 9.172], [7.77, 5.654, 10.966], [0.786, 3.398, 5.673], [3.405, 4.925, 11.848], [2.399, 9.959, 12.298], [9.668, 9.45, 10.567], [4.332, 8.135, 10.528], [0.6, 5.642, 11.534], [2.064, 4.099, 8.011], [3.72, 9.424, 9.747], [1.832, 4.944, 12.324], [1.741, 9.798, 6.038], [8.505, 4.221, 11.156], [8.673, 8.107, 7.48], [3.147, 9.31, 8.235], [0.293, 7.13, 12.026], [5.928, 7.993, 12.88], [8.28, 9.262, 11.457], [3.262, 2.797, 5.972], [2.335, 5.307, 9.082], [7.418, 8.191, 10.595], [7.6, 0.223, 11.713], [6.855, 1.681, 11.615], [8.879, 8.75, 12.862], [0.245, 10.005, 6.572], [3.978, 2.746, 24.436], [2.385, 4.811, 19.277], [10.335, 6.17, 20.814], [1.536, 2.745, 24.496], [9.003, 0.983, 20.239], [2.685, 4.495, 24.071], [9.186, 7.994, 22.482], [1.018, 9.566, 18.996], [0.097, 6.244, 22.972], [9.226, 9.75, 24.432], [7.752, 6.431, 20.228], [2.308, 2.396, 17.462], [7.837, 1.176, 18.495], [7.596, 6.619, 16.991], [5.092, 9.764, 20.908], [9.226, 2.749, 24.435], [6.784, 2.747, 24.489], [2.684, 0.994, 24.07], [6.465, 0.997, 22.671], [7.918, 2.676, 20.531], [7.931, 4.496, 24.063], [4.008, 4.408, 20.337], [1.536, 9.743, 24.495], [0.099, 2.746, 22.966], [9.188, 1.003, 22.478], [6.565, 2.799, 18.788], [4.065, 1.01, 20.389], [10.089, 7.92, 18.87], [7.801, 4.421, 18.698], [10.412, 4.325, 18.785], [2.685, 7.993, 24.072], [6.115, 2.799, 16.862], [0.947, 6.182, 18.93], [5.347, 6.247, 22.962], [6.461, 4.497, 22.672], [7.932, 7.996, 24.064], [0.741, 9.477, 17.102], [1.293, 2.833, 19.086], [3.938, 0.997, 22.484], [0.17, 1.021, 18.987], [6.785, 6.247, 24.488], [3.978, 9.749, 24.442], [8.917, 8.041, 20.472], [3.936, 8.001, 22.485], [4.11, 8.146, 20.198], [7.934, 0.997, 24.062], [1.213, 0.996, 22.68], [0.1, 9.744, 22.965], [2.285, 7.702, 19.404], [9.051, 4.389, 20.321], [0.8, 6.384, 17.032], [5.347, 2.746, 22.963], [10.407, 2.788, 20.854], [10.359, 9.691, 20.832], [2.759, 2.571, 20.414], [1.211, 4.497, 22.685], [1.538, 6.244, 24.503], [3.981, 6.247, 24.439], [2.871, 10.133, 19.575], [6.786, 9.747, 24.49], [5.216, 1.144, 18.797], [8.033, 9.426, 16.871], [9.182, 4.502, 22.48], [3.934, 4.501, 22.482], [9.226, 6.246, 24.444], [5.255, 2.808, 20.798], [1.213, 7.991, 22.683], [6.614, 9.926, 18.079], [5.347, 9.748, 22.966], [6.636, 6.132, 18.578], [7.853, 9.648, 20.011], [6.463, 7.998, 22.673], [5.558, 8.035, 18.768], [2.803, 0.966, 12.724], [9.606, 7.842, 16.629], [5.226, 10.148, 16.675], [2.891, 8.42, 15.835], [9.649, 1.175, 16.414], [2.004, 4.424, 15.432], [5.218, 4.602, 18.746], [1.278, 2.174, 10.342], [4.329, 1.641, 16.639], [6.461, 5.233, 14.621], [0.014, 7.775, 14.619], [4.769, 6.293, 20.797], [6.667, 9.951, 14.445]]}, "structure_after_r2SCAN": {"cell_angstrom": [10.5, 10.5, 30.0], "elements": "O O O O O Si Si O O O O O O O Si O O Si O O O Si Si Si Si O O Si O O O Si O Si O O O O O O O Si O O O Si O Si O O Si Si O O Si O Si O O Si Si O O O Si O Si O O Si O Si O O O O Hf Hf O Hf Hf O O O O O O O O Hf O O Hf Hf O Hf O Hf Hf O O O Hf O Hf Hf O Hf O Hf O O O O Hf O Hf Hf O Hf O Hf O Hf O O O O O O O O O O O O O O O Hf Hf Hf O O O O Y O Rb Rb Rb O Rb Y Rb O O Rb", "tags": "00010000110000011110000101110100111110010010011010111110110100111001111021121221221111122221212221111121122211212212122211121112221211222121211211111111111111", "positions_angstrom": [[8.595, 2.858, 5.497], [7.49, 2.323, 7.808], [4.572, 2.184, 8.092], [4.285, 6.236, 12.34], [8.938, 7.068, 8.749], [7.246, 3.088, 6.398], [4.482, 1.883, 6.503], [7.182, 4.684, 6.681], [7.87, 3.006, 11.993], [4.956, 0.007, 9.584], [0.291, 10.341, 8.162], [3.583, 8.041, 6.046], [9.866, 8.601, 6.456], [5.073, 6.066, 6.61], [10.054, 2.414, 6.1], [9.969, 4.617, 11.882], [4.196, 2.184, 14.749], [4.838, 1.648, 9.618], [3.764, 2.132, 10.628], [5.875, 2.416, 5.819], [7.478, 7.368, 6.647], [3.532, 6.531, 6.65], [8.811, 2.454, 8.73], [4.615, 7.849, 12.13], [6.568, 6.095, 7.184], [8.891, 3.746, 9.66], [2.521, 9.971, 10.696], [4.174, 2.073, 13.153], [2.935, 6.519, 8.17], [3.411, 4.878, 10.223], [10.207, 0.818, 5.762], [3.209, 9.513, 6.633], [3.974, 3.655, 12.691], [10.508, 8.367, 13.141], [0.959, 9.686, 12.831], [3.367, 8.703, 12.864], [9.092, 1.182, 9.645], [2.65, 5.409, 5.836], [6.499, 6.269, 8.805], [6.359, 2.065, 10.146], [4.184, 0.282, 6.258], [2.167, 3.931, 6.377], [0.989, 5.666, 9.938], [8.343, 9.506, 8.274], [10.048, 2.59, 7.71], [7.677, 6.797, 9.805], [5.696, 1.602, 12.712], [9.527, 10.202, 9.172], [7.812, 5.648, 10.956], [0.786, 3.398, 5.673], [3.476, 4.934, 11.856], [2.486, 9.959, 12.334], [9.664, 9.448, 10.563], [4.337, 8.132, 10.503], [0.652, 5.706, 11.546], [2.064, 4.099, 8.011], [3.755, 9.445, 9.741], [1.914, 5.094, 12.353], [1.741, 9.798, 6.038], [8.565, 4.231, 11.156], [8.673, 8.107, 7.48], [3.147, 9.31, 8.235], [0.32, 7.188, 12.029], [5.957, 8.235, 12.816], [8.279, 9.261, 11.47], [3.262, 2.797, 5.972], [2.335, 5.307, 9.082], [7.433, 8.182, 10.599], [7.613, 0.235, 11.713], [6.878, 1.7, 11.622], [8.934, 8.781, 12.865], [0.245, 10.005, 6.572], [4.518, 2.997, 24.534], [2.887, 5.06, 19.399], [10.877, 6.429, 20.905], [2.077, 2.996, 24.595], [9.532, 1.225, 20.334], [3.226, 4.746, 24.169], [9.726, 8.246, 22.58], [1.542, 9.811, 19.07], [0.638, 6.495, 23.07], [9.767, 10.001, 24.531], [8.296, 6.666, 20.367], [2.78, 2.627, 17.588], [8.349, 1.421, 18.594], [8.089, 6.86, 17.193], [5.609, 10.014, 21.006], [9.766, 3.0, 24.533], [7.325, 2.998, 24.588], [3.225, 1.246, 24.168], [7.006, 1.248, 22.77], [8.447, 2.915, 20.633], [8.472, 4.748, 24.162], [4.515, 4.649, 20.44], [2.076, 9.994, 24.593], [0.639, 2.998, 23.064], [9.729, 1.254, 22.577], [7.068, 3.024, 18.916], [4.573, 1.25, 20.498], [10.615, 8.165, 18.959], [8.278, 4.655, 18.822], [10.909, 4.587, 18.875], [3.225, 8.245, 24.17], [6.544, 2.996, 16.97], [1.467, 6.441, 19.011], [5.887, 6.498, 23.06], [7.002, 4.748, 22.771], [8.473, 8.247, 24.162], [1.263, 9.7, 17.177], [1.794, 3.101, 19.214], [4.478, 1.248, 22.583], [0.682, 1.262, 19.083], [7.326, 6.498, 24.586], [4.519, 10.0, 24.54], [9.463, 8.288, 20.579], [4.477, 8.252, 22.584], [4.627, 8.396, 20.315], [8.475, 1.248, 24.16], [1.754, 1.247, 22.779], [0.641, 9.996, 23.064], [2.812, 7.956, 19.486], [9.564, 4.647, 20.422], [1.314, 6.628, 17.102], [5.888, 2.998, 23.062], [10.934, 3.041, 20.948], [10.898, 9.932, 20.921], [3.284, 2.82, 20.515], [1.752, 4.748, 22.783], [2.078, 6.495, 24.601], [4.521, 6.498, 24.537], [3.39, 10.393, 19.652], [7.326, 9.999, 24.588], [5.736, 1.357, 18.91], [8.518, 9.679, 16.96], [9.723, 4.754, 22.578], [4.474, 4.752, 22.58], [9.767, 6.497, 24.542], [5.785, 3.055, 20.873], [1.754, 8.242, 22.782], [7.109, 10.161, 18.192], [5.887, 9.999, 23.065], [7.113, 6.378, 18.772], [8.386, 9.884, 20.109], [7.003, 8.249, 22.772], [6.089, 8.295, 18.9], [2.998, 0.91, 12.875], [10.048, 8.062, 16.739], [5.682, 10.336, 16.814], [3.361, 8.543, 15.907], [10.208, 1.372, 16.48], [2.254, 4.55, 15.506], [5.704, 4.844, 18.836], [1.244, 2.188, 10.483], [4.754, 1.808, 16.814], [7.086, 5.05, 15.17], [0.129, 7.88, 14.63], [5.317, 6.539, 20.874], [6.973, 9.958, 14.542]]}, "run_times": ["melt and quench of 2 cells with the learned potential PET-MAD, 64 runs (158 atoms): 3,027 to 5,849 s each on 4 vCPUs (AMD EPYC).", "r²SCAN relaxation, 123 runs (158 atoms): 144 to 1,060 s each on 16 vCPUs (AMD EPYC, Intel Xeon).", "HSE06 single point, 4 runs (158 atoms): 428 to 952 s each on 16 vCPUs (AMD EPYC, Intel Xeon)."]}